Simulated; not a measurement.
{"formula": "YBi2O4F", "space_group": "P4/mmm", "property": "Seebeck coefficient against doping and temperature", "of": {"carriers": "holes"}, "method": {"name": "Boltzmann equation at a constant relaxation time, on HSE06's bands with spin–orbit coupling, as our own script fitted them to its levels and r²SCAN's", "program": "The DFT code and BoltzTraP2 26.3.1", "known_error": "In our only tests with gaps over 1 eV in r²SCAN, on three oxides and TiCoSb, whose gaps reach 2.2 eV, it fell short of all 14 measured coefficients, typically by a third. Our checks add no k-points between the lines that a note describes, so a value can occasionally be off by several times what they show, above all where many bands cross near an edge, as in a supercell."}, "notes": ["Each mass is that of one parabolic band with as many holes and the same conductivity or Seebeck coefficient.", "The values without an axis are for grains of all orientations side by side.", "While one sign of carrier conducts, the coefficient depends on how the relaxation time changes with energy, and not on its length. The second set of values has scattering in proportion to the density of states, which in doped crystals missed measurements by more, nearly always falling short, and sometimes had the wrong sign.", "Doping only moves the Fermi level in the static crystal's bands, which is crude at 10²¹ per cm³. Phonon drag and polarons are left out, and whether the crystal can be so doped or so heated isn't calculated.", "The remaining notes are on the crystal's structure and ground state.", "The gap in r²SCAN is typically 20 to 30% too narrow, by our tests.", "With spin–orbit coupling a gap in r²SCAN is usually too narrow, so it needn't be nearer the real one than the gap without."], "caution": "Some of these results are doubtful; see the notes after them.", "structure": {"cell": {"a": 3.803, "c": 8.534}, "sites": [["Y", "1a", 0, 0, 0], ["Bi", "2h", 0.5, 0.5, 0.2951], ["O", "4i", 0, 0.5, 0.163], ["F", "1b", 0, 0, 0.5]], "relaxed_in": "r²SCAN", "starting_structure": "a calculated one from the Open Quantum Materials Database"}, "values": {"net_doping_per_cm3": [1e+18, 1e+19, 1e+20, 1e+21], "seebeck_coefficient_microvolt_per_K": {"300 K": [661, 463, 269, 99], "600 K": [738, 540, 342, 149], "900 K": [774, 575, 377, 180]}, "seebeck_coefficient_with_scattering_by_density_of_states_microvolt_per_K": {"300 K": [611, 413, 224, 90], "600 K": [715, 516, 321, 144], "900 K": [761, 563, 366, 174]}, "seebeck_coefficient_by_axis_microvolt_per_K": {"a": {"300 K": [654, 456, 262, 92], "600 K": [730, 532, 334, 143], "900 K": [769, 571, 373, 178]}, "c": {"300 K": [664, 466, 272, 101], "600 K": [741, 543, 345, 152], "900 K": [776, 577, 379, 181]}}, "conductivity_over_relaxation_time_1e18_per_ohm_m_s": {"300 K": [0.027, 0.27, 2.7, 25], "600 K": [0.025, 0.25, 2.5, 24], "900 K": [0.024, 0.24, 2.4, 23]}, "conductivity_over_relaxation_time_by_axis_1e18_per_ohm_m_s": {"a": {"300 K": [0.012, 0.12, 1.2, 10], "600 K": [0.011, 0.11, 1.0, 9.8], "900 K": [0.0098, 0.098, 0.97, 9.2]}, "c": {"300 K": [0.056, 0.56, 5.6, 54], "600 K": [0.054, 0.54, 5.4, 53], "900 K": [0.052, 0.52, 5.2, 51]}}, "fermi_level_below_the_valence_band_top_eV": {"300 K": [-0.13, -0.07, -0.01, 0.09], "600 K": [-0.32, -0.2, -0.08, 0.07], "900 K": [-0.53, -0.35, -0.17, 0.04]}, "conductivity_mass_in_electron_masses": {"300 K": [1.1, 1.1, 1.1, 1.1], "600 K": [1.1, 1.1, 1.1, 1.2], "900 K": [1.2, 1.2, 1.2, 1.2]}, "seebeck_mass_in_electron_masses": {"300 K": [3.7, 3.7, 3.7, 3.5], "600 K": [3.3, 3.3, 3.3, 3.0], "900 K": [2.9, 2.9, 2.9, 2.7]}, "highest_power_factor_over_relaxation_time_1e10_W_per_m_K2_s": {"300 K": 27, "600 K": 55, "900 K": 75}, "doping_at_that_power_factor_per_cm3": {"300 K": 5e+20, "600 K": 8e+20, "900 K": 1e+21}, "seebeck_coefficient_at_that_power_factor_microvolt_per_K": {"300 K": 146, "600 K": 168, "900 K": 180}, "gap_of_these_bands_eV": 2.17}, "ground_state": {"method": "r²SCAN", "program": "dft", "energy_above_hull_meV_per_atom": 30, "magnetic_order": "none"}, "notes_on_the_results": {"notes": ["The bands are r²SCAN's, corrected by a fit to HSE06's own levels at 42 k-points. Near the edges the fit misses a point that is left out of it by about 3 meV, on average.", "The bands have a gap of 2.17 eV, against a gap of 1.58 eV in r²SCAN with spin–orbit coupling.", "Within 0.3 eV of their top, the valence bands have maxima at a point near k = (0.27, 0, 0) (4 valleys). Here k is in the reciprocal axes of the conventional cell. Valleys with a barrier of under 15 meV between them count as one. Where two bands cross, the interpolation can make the crossing look like a valley.", "The sums count the calculated bands' states within 1.2 eV of the band edges, with BoltzTraP2's limit on the Fermi function's argument (fd._FD_XMAX) set to 60. For the second set, our script finds the mean squared velocity at each energy in bins of 0.005 meV, on up to eight randomly shifted k-meshes.", "BoltzTraP2 interpolated the bands from 831 k-points that symmetry leaves distinct, and misses further points near the edges by about 1 meV. The crystal's lattice planes lie up to 8.5 Å apart, so each k-point near a band edge was put on a line of 12 across the zone, at right angles to those planes. As a check, the sums were repeated with lines of half as many, and with a Fourier series that is smoother from one line to the next, each time with other random shifts. That changes the given tables of Seebeck coefficients and conductivities by 3% or less, with a coefficient's size taken as at least 86 μV/K and at most 500.", "The highest power factor is sought among the dopings of 10¹⁷ to 10²¹ per cm³ that give the coefficient the carriers' own sign, and leave the Fermi level within 0.5 eV of the gap. At 900 K it is still rising at one of those limits."]}, "run_times": {"this_property": ["r²SCAN+SOC single point with band energies, 3 runs (8 atoms, 72 k-points): from 9 s (bands at 40 k-points) to 18 s (bands at 133 k-points) on 16 vCPUs, summing to 36 s.", "r²SCAN+SOC single point with band energies, 3 runs (8 atoms, 72 k-points): from 22 s (bands at 8 k-points) to 25 s (bands at 18 k-points) on 4 vCPUs (Intel Xeon), summing to 70 s.", "Gaussian-process model of a hybrid's correction to the bands, 3 runs: 1 to 2 s each on 4 vCPUs (AMD EPYC), summing to 4 s.", "HSE06+SOC single point with band energies, 2 runs (8 atoms, 75 k-points, light settings): 47 s (bands at 12 k-points) and 49 s (bands at 18 k-points) on 16 vCPUs (Intel Xeon).", "r²SCAN+SOC single point with band energies, 3 runs (8 atoms, 72 k-points, bands at 185 k-points): 14 to 15 s each on 16 vCPUs (Intel Xeon), summing to 43 s.", "BoltzTraP2, band interpolation and Boltzmann transport, 3 runs (8 atoms, 6 bands): from 13 s (831 irreducible k-points) to 16 s (708 irreducible k-points) on 4 vCPUs (AMD EPYC), summing to 44 s.", "BoltzTraP2, band interpolation and search for valleys (8 atoms, 6 bands, 282 irreducible k-points): 3 s on 4 vCPUs (AMD EPYC).", "Together these used 55 vCPU-minutes."]}}